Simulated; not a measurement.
{"formula": "Rb2TcI2Br4", "space_group": "C2/m", "property": "relaxed structure and formation energy", "method": {"name": "r²SCAN+rVV10", "program": "dft"}, "notes": ["The values with spin–orbit coupling rest on a further run, with no atom moved and the spins started along c. All the others leave it out.", "The hull is built from a list of measured and predicted phases of these elements, in the same method. Most of those were relaxed by a learned potential and then loosely by DFT, which in a few left the potential's cell as it was.", "In our tests the cohesive energies of 22 transition metals missed by 0.4 eV per atom on average, and a compound carries its elements' errors in proportion.", "The density takes Tc's mass number as 98.", "The formation energy is relative to bcc Rb, hcp Tc, solid I₂ and solid Br₂.", "Our list of phases has no other structure of this formula, so none was compared.", "Technetium has no stable isotope, so this crystal is radioactive.", "Its gap is called direct or indirect in the zone of the magnetic cell, which is twice as large as the crystal's primitive cell and folds its bands.", "Without a U, the gap in r²SCAN+rVV10 of a compound with moments on an open d shell can be several times too narrow.", "With spin–orbit coupling a gap in r²SCAN+rVV10 is usually too narrow, so it needn't be nearer the real one than the gap without.", "r²SCAN+rVV10 can choose the wrong magnetic order, or give one to a crystal that really has none."], "values": {"formation_energy_eV_per_atom": -1.177, "energy_above_hull_meV_per_atom": 9, "cohesive_energy_eV_per_atom": 3.08, "band_gap_eV": 1.54, "gap_is_direct": true, "least_direct_gap_eV": 1.54, "density_g_per_cm3": 4.52, "volume_Å3_per_atom": 34.35, "magnetic_order": "antiferromagnetic", "kind_of_order_is_decided_in_this_method": true, "net_moment_μB_per_formula_unit": 0.0, "formation_energy_with_spin_orbit_eV_per_atom": -1.172, "band_gap_with_spin_orbit_eV": 1.34, "dimensions_of_bonding": 3, "is_polar": false, "nearest_neighbours_Å": {"Tc–Br": 2.52, "Tc–I": 2.74, "Rb–Br": 3.66}, "neighbours": {"Rb": "8 Br (4 at 3.66, 2 at 3.93 and 2 at 3.96 Å) and 4 I (1 at 3.71, 2 at 3.79 and 1 at 3.87 Å) [RbBr₈I₄ cuboctahedron]", "Tc": "4 Br at 2.52 Å and 2 I at 2.74 Å [TcBr₄I₂ octahedron]", "I": "1 Tc at 2.74 Å and 4 Rb (1 at 3.71, 2 at 3.79 and 1 at 3.87 Å)", "Br": "1 Tc at 2.52 Å and 4 Rb (2 at 3.66, 1 at 3.93 and 1 at 3.96 Å)"}, "lowest_mixture_of_other_formulas": [{"formula": "Rb2TcBr6", "space_group": "Fm-3m", "share_of_atoms": 0.667, "formation_energy_eV_per_atom": -1.314, "structure_is_by_analogy": true}, {"formula": "Rb2TcI6", "space_group": "Fm-3m", "share_of_atoms": 0.333, "formation_energy_eV_per_atom": -0.931, "structure_is_from": "the Materials Project"}], "energy_above_that_mixture_meV_per_atom": 9}, "structure": {"cell": {"a": 13.174, "b": 7.555, "c": 7.584, "beta": 124.99}, "sites": [["Rb", "4i", 0.2501, 0, 0.7644], ["Tc", "2a", 0, 0, 0], ["I", "4i", 0.2532, 0, 0.2779], ["Br", "8j", 0.0115, 0.2358, 0.7768]], "relaxed_in": "r²SCAN+rVV10", "before_relaxation": {"source": "a calculated one from the Alexandria database", "space_group": "C2/m", "cell": {"a": 13.465, "b": 7.839, "c": 7.901, "beta": 124.98}, "sites": [["Rb", "4i", 0.2529, 0, 0.7715], ["Tc", "2a", 0, 0, 0], ["I", "4i", 0.2484, 0, 0.283], ["Br", "8j", 0.0185, 0.2291, 0.792]]}}, "notes_on_the_results": {"notes": ["DFT reaches this structure both by itself and after a learned potential has taken the relaxation's first steps. No distortion of lower symmetry was looked for, except any that an order of spins or orbitals brings, so the crystal may be unstable against one."], "on_the_method": {"known_error": "On compounds with a large volume per atom in our tests, it missed measured formation enthalpies by 0.06 eV per atom and volumes by 1.7% on average. Its competing phases and elements may have used any of our builds. Put on one zero, their energies agreed within 0.13 meV per atom in nine of ten, but about one magnetic run in fifty ended in another state."}}, "run_times": {"relaxation_and_ground_state": ["The learned potential PET-MAD, first guess at the structure, which DFT may not use (9 atoms): 13 s on 4 vCPUs (AMD EPYC).", "r²SCAN+rVV10 single point, 8 runs (9 atoms): from 16 s (3×3×3 k-mesh, spin-polarised) to 33 s (36 k-points, spin-polarised, light settings) on 4 vCPUs (Intel Xeon), summing to 2.8 min.", "r²SCAN+rVV10 single point, 8 runs (spin-polarised): from 6 s (18 atoms, 24 k-points, light settings) to 16 s (18 atoms, 64 k-points) on 16 vCPUs, summing to 79 s.", "r²SCAN+rVV10 relaxation, 2 runs (9 atoms, spin-polarised): 8 s (16 k-points, 5 steps) and 26 s (3×3×3 k-mesh, 8 steps) on 16 vCPUs.", "r²SCAN+rVV10 single point with band energies, 3 runs (18 atoms, spin-polarised): from 8 s (12 k-points, bands at 11 k-points) to 70 s (64 k-points, bands at 70 k-points) on 16 vCPUs, summing to 2.0 min.", "r²SCAN+rVV10+SOC single point with band energies, 2 runs (18 atoms, 12 k-points): 22 s (bands at 11 k-points) and 33 s (with a search for the band edges over many further k-points) on 16 vCPUs (AMD EPYC).", "Together these used 89 vCPU-minutes."]}}